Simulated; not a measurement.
{"formula": "Al2AsP", "space_group": "P-4m2", "property": "surface energy and band edges", "of": {"face": "(1 1 2)", "termination": "Al2AsP, with Al2AsP at 1.97 Å beneath it as cut"}, "method": {"name": "r²SCAN on a slab, with HSE06 for the band edges that are marked so", "program": "dft", "known_error": "In our tests on ten faces, ionisation energies were on average 0.4 eV off in HSE06 and 0.8 in r²SCAN, and up to 1.1 and 1.7 too low (MgO), and seven faces' affinities 0.3 and 0.4 eV off on average, and up to 0.9 and 1.2; the surface energy is untested."}, "notes": ["The band edges are the crystal's own, and leave out the face's states in the gap.", "The cut breaks 4.5 Al–As (2.44 Å) and 4.5 Al–P (2.39 Å) bonds per nm², for the two new faces together.", "The slab is bare and stoichiometric. A learned potential (PET-OMat) chose its cut and starting positions, from which r²SCAN relaxed it, with its middle held. A reconstruction may have been missed.", "The remaining notes are on the crystal's structure and ground state.", "The gap in r²SCAN is typically 20 to 30% too narrow, by our tests."], "values": {"surface_energy_J_per_m2": 0.94, "ionisation_energy_eV": 5.74, "electron_affinity_eV": 4.15, "ionisation_energy_hse06_eV": 5.96, "electron_affinity_hse06_eV": 4.04, "gap_at_face_eV": 1.42, "empty_surface_states_below_conduction_bottom_eV": 0.17, "tensile_surface_stress_averaged_over_directions_N_per_m": 0.6, "outer_atoms_move_out_from_slab_middle_A": {"Al": -0.45, "As": 0.25, "P": 0.12}}, "structure": {"cell": {"a": 3.943, "c": 5.578}, "sites": [["Al", "2g", 0, 0.5, 0.2581], ["As", "1a", 0, 0, 0], ["P", "1c", 0.5, 0.5, 0.5]], "relaxed_in": "r²SCAN", "starting_structure": "a calculated one, made by putting other elements into a structure from the Materials Project or the Crystallography Open Database and relaxing it with the learned potential PET-OMat", "slab": {"atoms": 40, "thickness_A": 19.7, "surface_cell": {"a": 5.58, "b": 7.89, "gamma": 90.0}}}, "ground_state": {"method": "r²SCAN", "program": "dft", "energy_above_hull_meV_per_atom": 7, "magnetic_order": "none"}, "run_times": {"this_property": ["The learned potential PET-OMat, first guess at the structure, which DFT may not use (4 atoms): 9 s on 4 vCPUs (AMD EPYC).", "The learned potential PET-OMat, screening and relaxations of candidate slabs, 3 runs (at most 128 atoms): from 26 s (1 face) to 2.5 min (12 faces) on 16 vCPUs (Intel Xeon), summing to 3.4 min.", "r²SCAN single point, 10 runs: from 6 s (8 atoms, 80 k-points) to 38 s (32 atoms, 16 k-points, cell with vacuum) on 4 vCPUs (Intel Xeon), summing to 4.2 min.", "r²SCAN single point, 2 runs (cell with vacuum): 26 s (40 atoms, 12 k-points) and 48 s (32 atoms, 100 k-points) on 16 vCPUs (Intel Xeon).", "r²SCAN single point, 4 runs: from 4 s (4 atoms, 156 k-points) to 38 s (28 atoms, 12 k-points, cell with vacuum) on 4 vCPUs, summing to 61 s.", "r²SCAN relaxation in a fixed cell, 2 runs (cell with vacuum, 4 steps): 8 s (16 atoms, 15 k-points) and 12 s (28 atoms, 9 k-points) on 16 vCPUs (AMD EPYC).", "r²SCAN relaxation in a fixed cell, 4 runs (cell with vacuum): from 15 s (24 atoms, 15 k-points, 5 steps) to 19 s (40 atoms, 9 k-points, 4 steps) on 16 vCPUs (Intel Xeon), summing to 65 s.", "r²SCAN single point with band energies, 3 runs (cell with vacuum): from 33 s (32 atoms, 16 k-points, bands at 24 k-points) to 53 s (40 atoms, 12 k-points, bands at 22 k-points) on 16 vCPUs (Intel Xeon), summing to 2.0 min.", "r²SCAN single point with band energies, 2 runs (4 atoms, bands at 1 k-point): 6 s (72 k-points) and 7 s (108 k-points) on 4 vCPUs (Intel Xeon).", "HSE06 single point (4 atoms, 108 k-points): 5 s on 16 vCPUs (AMD EPYC).", "HSE06 single point, 3 runs (cell with vacuum): from 39 s (16 atoms, 12 k-points) to 47 s (28 atoms, 6 k-points) on 16 vCPUs (Intel Xeon), summing to 2.1 min.", "Together these used 3.1 vCPU-hours.", "These runs were for 3 cuts of its faces together."]}}